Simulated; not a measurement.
{"formula": "La6P5S", "space_group": "C2/m", "property": "relaxed structure and formation energy", "method": {"name": "r²SCAN+rVV10", "program": "dft", "known_error": "On compounds with a large volume per atom in our tests, it missed measured formation enthalpies by 0.06 eV per atom and volumes by 1.7% on average. Its competing phases and elements may have used one too. Put on one zero, their energies agreed within 0.13 meV per atom in nine of ten, but about one magnetic run in fifty ended in another state."}, "notes": ["A learned potential took the relaxation's first steps, and DFT finished it. No distortion of lower symmetry was looked for, except any that an order of spins or orbitals brings, so the crystal may be unstable against one.", "The hull is built from a list of measured and predicted phases of these elements, in the same method. Most of those were relaxed by a learned potential and then loosely by DFT, which in a few left the potential's cell as it was.", "The states at the Fermi level are averaged over about 0.1 eV.", "A label such as La1 counts that element's sites, in the structure's order.", "The formation energy is relative to double hcp La, black P (measured enthalpies usually start from red P or else from white P, which lies higher) and orthorhombic S₈.", "Our list of phases has no other structure of this formula, so none was compared."], "values": {"formation_energy_eV_per_atom": -1.971, "energy_above_hull_meV_per_atom": 0, "cohesive_energy_eV_per_atom": 5.82, "band_gap_eV": 0.0, "states_at_fermi_level_per_eV_per_atom": 0.2, "unenhanced_sommerfeld_coefficient_mJ_per_K2_per_mol_of_atoms": 0.47, "density_g_per_cm3": 5.18, "volume_Å3_per_atom": 27.25, "magnetic_order": "none", "dimensions_of_bonding": 3, "is_polar": false, "nearest_neighbours_Å": {"La–P": 2.98, "La–S": 3.03}, "neighbours": {"La1": "5 P (1 at 2.98, 2 at 3.00 and 2 at 3.01 Å) and 1 S at 3.03 Å [LaP₅S octahedron]", "La2": "5 P (1 at 2.99 and 4 at 3.01 Å) and 1 S at 3.03 Å [LaP₅S octahedron]", "P1": "6 La (2 at 2.98 and 4 at 3.01 Å)", "P2": "6 La (2 at 2.99, 2 at 3.00 and 2 at 3.01 Å)", "P3": "6 La at 3.01 Å", "S": "6 La at 3.03 Å"}, "lowest_mixture_of_other_formulas": [{"formula": "La5P4S", "space_group": "Immm", "share_of_atoms": 0.833, "formation_energy_eV_per_atom": -1.992, "structure_is_from": "Alexandria"}, {"formula": "LaP", "space_group": "Fm-3m", "share_of_atoms": 0.167, "formation_energy_eV_per_atom": -1.819, "structure_is_from": "the Materials Project"}], "energy_above_that_mixture_meV_per_atom": -8}, "structure": {"cell": {"a": 7.37, "b": 12.771, "c": 7.369, "beta": 109.47}, "sites": [["La", "4i", 0.248, 0, 0.752], ["La", "8j", 0.248, 0.168, 0.2483], ["P", "2a", 0, 0, 0], ["P", "4g", 0, 0.3339, 0], ["P", "4h", 0, 0.1668, 0.5], ["S", "2d", 0, 0.5, 0.5]], "relaxed_in": "r²SCAN+rVV10", "before_relaxation": {"source": "a calculated one from the Alexandria database", "space_group": "C2/m", "cell": {"a": 7.374, "b": 12.768, "c": 7.377, "beta": 109.47}, "sites": [["La", "4i", 0.248, 0, 0.7522], ["La", "8j", 0.2481, 0.168, 0.2483], ["P", "2a", 0, 0, 0], ["P", "4g", 0, 0.3338, 0], ["P", "4h", 0, 0.1668, 0.5], ["S", "2d", 0, 0.5, 0.5]]}}, "notes_on_the_results": {"notes": ["Through its 5 P and 1 S, each La shares edges with 12 La, and corners with 6 La (La–P/S–La 179 to 180°).", "The relaxed crystal is itself among the listed phases, one from Alexandria.", "No lower state came from starting with parallel spins."]}, "run_times": {"relaxation_and_ground_state": ["The learned potential PET-MAD, first guess at the structure, which DFT may not use (12 atoms): 10 s on 4 vCPUs (Intel Xeon).", "r²SCAN+rVV10 single point (12 atoms, 3×3×3 k-mesh, spin-polarised): 19 s on 4 vCPUs (AMD EPYC).", "r²SCAN+rVV10 single point, 4 runs (12 atoms): from 8 s (108 k-points, spin-polarised, light settings) to 20 s (288 k-points) on 16 vCPUs (AMD EPYC), summing to 48 s.", "r²SCAN+rVV10 relaxation (12 atoms, 5×5×5 k-mesh, 4 steps): 15 s on 16 vCPUs (AMD EPYC).", "r²SCAN+rVV10 single point with band energies (12 atoms, 135 k-points, bands at 241 k-points): 15 s on 16 vCPUs (AMD EPYC).", "Together these used 23 vCPU-minutes."]}}